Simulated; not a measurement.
{"formula": "V2CoAl", "space_group": "I4/mmm", "property": "relaxed structure and formation energy", "method": {"name": "r²SCAN", "program": "dft", "known_error": "On magnetic metals in our tests, it missed measured formation enthalpies by 0.08 eV per atom and volumes by 2% on average. Its competing phases and elements may have used any of our builds. Put on one zero, their energies agreed within 0.13 meV per atom in nine of ten, but about one magnetic run in fifty ended in another state."}, "notes": ["A learned potential took the relaxation's first steps, and DFT finished it. No distortion of lower symmetry was looked for, except any that an order of spins or orbitals brings, so the crystal may be unstable against one.", "The hull is built from a list of measured and predicted phases of these elements, in the same method. Most of those were relaxed by a learned potential and then loosely by DFT, which in a few left the potential's cell as it was.", "In our tests the cohesive energies of 22 transition metals missed by 0.4 eV per atom on average, and a compound carries its elements' errors in proportion.", "The states at the Fermi level are averaged over about 0.1 eV.", "A label such as V1 counts that element's sites, in the structure's order.", "The formation energy is relative to bcc V, ferromagnetic fcc Co (lower in r²SCAN than its usual form) and fcc Al.", "Our list of phases has no other structure of this formula, so none was compared.", "r²SCAN puts the magnetic metals Cr, Fe and Co too low in energy beside many of their compounds, so one that has been made can seem unstable, most of all where that element is among its competing phases. In our tests, the formation energies of CoSb, Co₂P, Zr₂Co, HfCo₂, FeGe, FeSi and Cr₃Si lay about 0.1 to 0.2 eV per atom above measured ones, but those of Pt's alloys with Cr or Fe (CrPt₃, FePt, FePt₃ and Fe₃Pt) lay about as far below.", "r²SCAN can give a metal moments that are too large, or that the real one lacks, and can choose the wrong order."], "structure": {"cell": {"a": 4.059, "c": 12.262}, "sites": [["V", "4c", 0, 0.5, 0], ["V", "4e", 0, 0, 0.1284], ["Co", "4d", 0, 0.5, 0.25], ["Al", "4e", 0, 0, 0.3597]], "relaxed_in": "r²SCAN", "before_relaxation": {"source": "a calculated one from the Alexandria database", "space_group": "I4/mmm", "cell": {"a": 4.07, "c": 12.331}, "sites": [["V", "4c", 0, 0.5, 0], ["V", "4e", 0, 0, 0.126], ["Co", "4d", 0, 0.5, 0.25], ["Al", "4e", 0, 0, 0.3597]]}}, "values": {"formation_energy_eV_per_atom": -0.303, "energy_above_hull_meV_per_atom": 55, "cohesive_energy_eV_per_atom": 4.72, "band_gap_eV": 0.0, "states_at_fermi_level_per_eV_per_atom": 0.63, "unenhanced_sommerfeld_coefficient_mJ_per_K2_per_mol_of_atoms": 1.49, "density_g_per_cm3": 6.18, "volume_Å3_per_atom": 12.62, "magnetic_order": "ferromagnetic", "kind_of_order_is_decided_in_this_method": true, "net_moment_μB_per_formula_unit": 0.78, "dimensions_of_bonding": 3, "is_polar": false, "nearest_neighbours_Å": {"Co–Al": 2.43, "V–Co": 2.52, "V–V": 2.57}, "neighbours": {"V1": "8 V (4 at 2.57 and 4 at 2.87 Å), 4 Al at 2.66 Å and 2 Co at 3.07 Å", "V2": "4 Co at 2.52 Å, 5 V (4 at 2.57 and 1 at 3.15 Å) and 5 Al (1 at 2.84 and 4 at 2.87 Å)", "Co": "4 Al at 2.43 Å, 6 V (4 at 2.52 and 2 at 3.07 Å) and 4 Co at 2.87 Å", "Al": "4 Co at 2.43 Å and 9 V (4 at 2.66, 1 at 2.84 and 4 at 2.87 Å)"}, "shortest_distances_of_other_pairs_Å": {"Al–Al": 3.44}, "lowest_mixture_of_other_formulas": [{"formula": "V3Al", "space_group": "Fm-3m", "share_of_atoms": 0.5, "formation_energy_eV_per_atom": -0.278, "structure_is_from": "our own calculations"}, {"formula": "Co2VAl", "space_group": "Fm-3m", "share_of_atoms": 0.5, "formation_energy_eV_per_atom": -0.439, "structure_is_from": "the Materials Project"}], "energy_above_that_mixture_meV_per_atom": 55}, "notes_on_the_results": {"notes": ["The relaxed crystal is itself among the listed phases, one from Alexandria."]}, "run_times": {"relaxation_and_ground_state": ["The learned potential PET-OMat, first guess at the structure, which DFT may not use (8 atoms): 6 s on 4 vCPUs (AMD EPYC).", "r²SCAN single point, 10 runs (8 atoms): from 7 s (512 k-points, light settings) to 21 s (512 k-points, spin-polarised, light settings) on 4 vCPUs (AMD EPYC), summing to 2.4 min.", "r²SCAN single point, 9 runs (spin-polarised): from 11 s (16 atoms, 256 k-points, light settings) to 80 s (16 atoms, 432 k-points) on 16 vCPUs (AMD EPYC), summing to 4.0 min.", "r²SCAN relaxation, 4 runs (spin-polarised): from 10 s (8 atoms, 400 k-points, 7 steps) to 29 s (16 atoms, 432 k-points, 6 steps) on 16 vCPUs (AMD EPYC), summing to 89 s.", "r²SCAN single point (8 atoms, 512 k-points, spin-polarised, light settings): 5.5 min on 4 vCPUs (AMD EPYC).", "r²SCAN single point with band energies (8 atoms, 864 k-points, bands at 187 k-points, spin-polarised): 14 s on 16 vCPUs (AMD EPYC).", "Together these used 2.1 vCPU-hours."]}}